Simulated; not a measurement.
{"formula": "EuCd2P2", "space_group": "P-3m1", "property": "relaxed structure and ground state", "method": {"name": "PBEsol", "program": "dft", "in_general": "The crystal is relaxed with density functional theory in a plane-wave PAW code, using PBEsol, a GGA functional, with spin. DFT starts from a learned potential's guess (PET-MAD or PET-OMat) where that lies near the starting structure, and from the starting structure too where the guess goes far. A few collinear magnetic orders are tried wherever a moment survives, and the relaxation keeps the starting symmetry unless such an order lowers it. All this is at 0 K, for perfectly ordered crystals, without zero-point energy, spin–orbit coupling, a Hubbard U or long-range dispersion forces.", "caveats": ["PBEsol puts Eu's filled 4f levels too high, which narrows the gap of a compound of divalent Eu or closes it, and its volume can be 10% too small."]}, "notes": ["PBEsol puts Eu's filled 4f levels too high, which narrows the gap of a compound of divalent Eu or closes it, and its volume can be 10% too small."], "caution": "Some of these results are doubtful; see the notes after them.", "values": {"volume_Å3_per_atom": 21.99, "density_g_per_cm3": 6.63, "formation_energy_eV_per_atom": -0.648, "band_gap_eV": 0.0, "magnetic_order": "ferromagnetic", "net_spin_moment_μB_per_formula_unit": 7.0, "largest_atomic_spin_moment_μB": 6.73}, "structure": {"cell": {"a": 4.281, "c": 6.928}, "sites": [["Eu", "1a", 0, 0, 0], ["Cd", "2d", "1/3", "2/3", 0.3604], ["P", "2d", "1/3", "2/3", 0.7585]], "relaxed_in": "PBEsol", "starting_structure": "a calculated one from the Materials Project", "before_relaxation": {"space_group": "P-3m1", "cell": {"a": 4.34, "c": 7.133}, "sites": [["Eu", "1a", 0, 0, 0], ["Cd", "2d", "1/3", "2/3", 0.3616], ["P", "2d", "1/3", "2/3", 0.753]]}}, "notes_on_the_results": {"notes": ["Relaxed EuCd₂P₂: space group P-3m1, 5 atoms in the primitive cell, 21.99 Å³ per atom, 6.63 g/cm³", "Neighbours: Eu has 6 P at 2.98 Å and 6 Cd at 3.51 Å [EuP₆ octahedron]. Cd has 4 P (3 at 2.61 and 1 at 2.76 Å), 3 Cd at 3.14 Å and 3 Eu at 3.51 Å [CdP₄ tetrahedron]. P has 4 Cd (3 at 2.61 and 1 at 2.76 Å) and 3 Eu at 2.98 Å.", "Formation energy: −0.648 eV per atom, from bcc Eu (space group Im-3m, antiferromagnetic in PBEsol), hcp Cd (space group P6_3/mmc) and black P (space group Cmce; measured enthalpies usually start from red P or else from white P, which lies higher).", "Magnetism: ferromagnetic, with a net moment of 7.00 μB per formula unit (μ₀M = 0.741 T). The moments within atomic spheres, whose radii are about 0.4 of each atom's shortest bond and so grow with it, are Eu 6.73 μB.", "This is the lowest state found from seven collinear starts. On the structure relaxed from parallel spins, rougher runs with fewer k-points give the states these energies in meV per Eu, by the share of Eu–Eu pairs that are opposed: parallel, 0; none at 4.28 Å, all at 6.93 Å and none at 7.42 Å, +5.2; 1/3 at 4.28 Å, none at 6.93 Å and 2/3 at 7.42 Å, +12.6; 2/3 at 4.28 Å, all at 6.93 Å and 2/3 at 7.42 Å, +18.2. With the full k-points, and relaxed only where that promised a gain, the best other state lies 4.7 meV per Eu higher. The list leaves out further states, from +18.8 up.", "Band gap (PBEsol): none, as the valence and conduction bands overlap, by at least 0.20 eV. The density of states at the Fermi level, averaged over about 0.1 eV, is 0.12 per eV per atom. Its spin polarisation is 95%, in favour of the majority spin. It is on the verge of being a half-metal, and isn't counted as one: the minority spin has a gap of 1.05 eV, with the Fermi level within 0.05 eV of its upper edge. But PBEsol puts europium's filled 4f states too high, which often closes a gap, and makes what is said of the two spins unreliable. The electrons here nearly fill whole bands, so the real crystal may well be a semiconductor."], "on_the_method": {"caveats": ["The density of states at the Fermi level, averaged over about 0.1 eV, is 0.12 per eV per atom. Its spin polarisation is 95%, in favour of the majority spin. It is on the verge of being a half-metal, and isn't counted as one: the minority spin has a gap of 1.05 eV, with the Fermi level within 0.05 eV of its upper edge. But PBEsol puts europium's filled 4f states too high, which often closes a gap, and makes what is said of the two spins unreliable."]}}, "run_times": {"this_calculation": ["PBEsol single point, 8 runs (spin-polarised): from 5 s (5 atoms, 108 k-points) to 14 s (5 atoms, 1,176 k-points) on 4 vCPUs (AMD EPYC), summing to 67 s.", "PBEsol single point, 5 runs (spin-polarised): from 5 s (10 atoms, 256 k-points, light settings) to 9 s (20 atoms, 80 k-points, light settings) on 16 vCPUs (AMD EPYC), summing to 36 s.", "PBEsol relaxation (5 atoms, 450 k-points, spin-polarised, 5 steps): 12 s on 4 vCPUs (AMD EPYC).", "PBEsol single point with band energies, 2 runs (5 atoms, 1,176 k-points, spin-polarised): 11 s (bands at 823 k-points) and 14 s (bands at 254 k-points) on 16 vCPUs (AMD EPYC).", "PBEsol single point with band energies, 2 runs (5 atoms, 1,176 k-points, spin-polarised): 12 s (bands at 24 k-points) and 12 s (bands at 7 k-points) on 4 vCPUs (AMD EPYC).", "Together these used 23 vCPU-minutes."]}}